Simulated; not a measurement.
{"series": "A molecule breaks one of a surface atom's bonds (the etchant: CF₄; the proton's relay: none; the surface: α-quartz SiO₂(0001) with 9.7 F per nm²; the site: 1; the atom's end groups at first: F₂; the kind of bond: one to the solid; the earlier steps' gas: HF)", "what_changes": "the number of earlier steps on that atom", "about": "These values are gathered from the members' own records, and the series may have further members that aren't given here. A pair of members is compared in the methods that have both. The methods disagree on it if two put it in opposite orders, each by more than any stated margin, and it's otherwise too close to tell if one is within that margin. Signs are counted likewise. A percentage is null where the mean size is within the margin. Agreement between methods doesn't show that they're right.", "quantities": [{"quantity": "the barrier from the lowest earlier minimum on the surface to the saddle, in eV", "methods_and_checks": ["Plane-wave PAW DFT on slabs in VASP 6.6.1, with no zero-point terms. A learned potential proposed the structures, r²SCAN+rVV10 converged them, and any other method is a single point on those. Where 17 saddles from the same search were set against experiments, mostly for small molecules on silicon and metals, r²SCAN+rVV10's energy from the gas was off by 0.38 eV on average (70% of their mean size), and too low in 16. Against seven measured activation energies of eliminations from silanes, halodisilanes and germanes in the gas, r²SCAN+rVV10 with zero-point terms was off by 0.18 eV on average (8%), and missed our mark on the changes between like reactions (0.28 eV off, or about 100% of their mean size). On those molecules ωB97M-V (7%) and CCSD(T) (5%) met our marks. The highest step of one atom's removal didn't predict the measured activation energies of eight whole etches of Si and SiO₂, and missed our mark. Three of those, all by halogens or their atoms, had a stage for which no path to a stable product was found, and the other five were off by 0.8 eV on average (about 80%). These checks, and any counts of repeated searches, are from calculations in our DFT code, another code. The quickest 26 of 28 steps that were searched afresh in both codes had the same sort of outcome, though in one a search found only a part of the path. Their r²SCAN+rVV10 barriers and other energies differed by a mean 0.018 eV (under 2%), and by at most 0.05 eV but for two reaction energies (0.13 and 0.28 eV), whose searches probably found different products. The other 2 weren't compared. RPBE has no dispersion term, so can put a state that dispersion binds, as it does a large adsorbed molecule, far too high. The methods' agreement is therefore also counted without it. A value “on a cluster” is a hybrid's on the slab, corrected to the named method on a cluster that is cut from it, and so isn't independent of that hybrid's."], "members": [{"member": "0, (*O)₂SiF₂, bond to *O (a back bond)", "note": "Its own record lists a doubt.", "r²SCAN+rVV10": 3.77, "CCSD(T) on a cluster": 4.25, "HSE06-D3(BJ)": 4.19, "rev-vdW-DF2": 3.74, "RPBE": 4.49, "ωB97M-V on a cluster": 4.09}, {"member": "1, (*O)SiF₃, bond to *O (a back bond)", "note": "Its own record lists a doubt.", "r²SCAN+rVV10": 4.13, "HSE06-D3(BJ)": 4.66, "rev-vdW-DF2": 4.28, "RPBE": 5.42, "ωB97M-V on a cluster": 4.43}], "agreement": {"margin": 0.03, "all methods but CCSD(T) on a cluster and RPBE and ωB97M-V on a cluster": {"on_each_member's_sign": {"agree": 2, "disagree": 0}, "on_each_pair's_order": {"agree": 1, "disagree": 0}}, "all methods": {"on_each_member's_sign": {"agree": 2, "disagree": 0}, "on_each_pair's_order": {"agree": 1, "disagree": 0}}, "HSE06-D3(BJ) against r²SCAN+rVV10": {"on_each_member's_sign": {"agree": 2, "disagree": 0}, "on_each_pair's_order": {"agree": 1, "disagree": 0}, "mean_difference": 0.475, "mean_absolute_difference_as_percent_of_the_mean_size": 12.0, "mean_absolute_difference_in_changes_between_members_as_percent_of_their_mean_size": 30.6}, "rev-vdW-DF2 against r²SCAN+rVV10": {"on_each_member's_sign": {"agree": 2, "disagree": 0}, "on_each_pair's_order": {"agree": 1, "disagree": 0}, "mean_difference": 0.06, "mean_absolute_difference_as_percent_of_the_mean_size": 2.3, "mean_absolute_difference_in_changes_between_members_as_percent_of_their_mean_size": 50.0}, "RPBE against r²SCAN+rVV10": {"on_each_member's_sign": {"agree": 2, "disagree": 0}, "on_each_pair's_order": {"agree": 1, "disagree": 0}, "mean_difference": 1.01, "mean_absolute_difference_as_percent_of_the_mean_size": 25.4, "mean_absolute_difference_in_changes_between_members_as_percent_of_their_mean_size": 158.3}, "ωB97M-V on a cluster against r²SCAN+rVV10": {"on_each_member's_sign": {"agree": 2, "disagree": 0}, "on_each_pair's_order": {"agree": 1, "disagree": 0}, "mean_difference": 0.31, "mean_absolute_difference_as_percent_of_the_mean_size": 7.8, "mean_absolute_difference_in_changes_between_members_as_percent_of_their_mean_size": 5.6}}}, {"quantity": "the largest rise on the whole way from the reactants to the products, any desorption included, in eV", "methods_and_checks": ["Plane-wave PAW DFT on slabs in VASP 6.6.1, with no zero-point terms. A learned potential proposed the structures, r²SCAN+rVV10 converged them, and any other method is a single point on those. Where 17 saddles from the same search were set against experiments, mostly for small molecules on silicon and metals, r²SCAN+rVV10's energy from the gas was off by 0.38 eV on average (70% of their mean size), and too low in 16. Against seven measured activation energies of eliminations from silanes, halodisilanes and germanes in the gas, r²SCAN+rVV10 with zero-point terms was off by 0.18 eV on average (8%), and missed our mark on the changes between like reactions (0.28 eV off, or about 100% of their mean size). On those molecules ωB97M-V (7%) and CCSD(T) (5%) met our marks. The highest step of one atom's removal didn't predict the measured activation energies of eight whole etches of Si and SiO₂, and missed our mark. Three of those, all by halogens or their atoms, had a stage for which no path to a stable product was found, and the other five were off by 0.8 eV on average (about 80%). These checks, and any counts of repeated searches, are from calculations in our DFT code, another code. The quickest 26 of 28 steps that were searched afresh in both codes had the same sort of outcome, though in one a search found only a part of the path. Their r²SCAN+rVV10 barriers and other energies differed by a mean 0.018 eV (under 2%), and by at most 0.05 eV but for two reaction energies (0.13 and 0.28 eV), whose searches probably found different products. The other 2 weren't compared. RPBE has no dispersion term, so can put a state that dispersion binds, as it does a large adsorbed molecule, far too high. The methods' agreement is therefore also counted without it. A value “on a cluster” is a hybrid's on the slab, corrected to the named method on a cluster that is cut from it, and so isn't independent of that hybrid's."], "members": [{"member": "0, (*O)₂SiF₂, bond to *O (a back bond)", "note": "Its own record lists a doubt.", "r²SCAN+rVV10": 3.77, "CCSD(T) on a cluster": 4.25, "HSE06-D3(BJ)": 4.19, "rev-vdW-DF2": 3.74, "RPBE": 4.63, "ωB97M-V on a cluster": 4.09}, {"member": "1, (*O)SiF₃, bond to *O (a back bond)", "note": "Its own record lists a doubt.", "r²SCAN+rVV10": 4.13, "HSE06-D3(BJ)": 4.66, "rev-vdW-DF2": 4.28, "RPBE": 5.54, "ωB97M-V on a cluster": 4.43}], "agreement": {"margin": 0.03, "all methods but CCSD(T) on a cluster and RPBE and ωB97M-V on a cluster": {"on_each_member's_sign": {"agree": 2, "disagree": 0}, "on_each_pair's_order": {"agree": 1, "disagree": 0}}, "all methods": {"on_each_member's_sign": {"agree": 2, "disagree": 0}, "on_each_pair's_order": {"agree": 1, "disagree": 0}}, "HSE06-D3(BJ) against r²SCAN+rVV10": {"on_each_member's_sign": {"agree": 2, "disagree": 0}, "on_each_pair's_order": {"agree": 1, "disagree": 0}, "mean_difference": 0.475, "mean_absolute_difference_as_percent_of_the_mean_size": 12.0, "mean_absolute_difference_in_changes_between_members_as_percent_of_their_mean_size": 30.6}, "rev-vdW-DF2 against r²SCAN+rVV10": {"on_each_member's_sign": {"agree": 2, "disagree": 0}, "on_each_pair's_order": {"agree": 1, "disagree": 0}, "mean_difference": 0.06, "mean_absolute_difference_as_percent_of_the_mean_size": 2.3, "mean_absolute_difference_in_changes_between_members_as_percent_of_their_mean_size": 50.0}, "RPBE against r²SCAN+rVV10": {"on_each_member's_sign": {"agree": 2, "disagree": 0}, "on_each_pair's_order": {"agree": 1, "disagree": 0}, "mean_difference": 1.14, "mean_absolute_difference_as_percent_of_the_mean_size": 28.7, "mean_absolute_difference_in_changes_between_members_as_percent_of_their_mean_size": 152.8}, "ωB97M-V on a cluster against r²SCAN+rVV10": {"on_each_member's_sign": {"agree": 2, "disagree": 0}, "on_each_pair's_order": {"agree": 1, "disagree": 0}, "mean_difference": 0.31, "mean_absolute_difference_as_percent_of_the_mean_size": 7.8, "mean_absolute_difference_in_changes_between_members_as_percent_of_their_mean_size": 5.6}}}, {"quantity": "the saddle's energy from the gas, in eV", "methods_and_checks": ["Plane-wave PAW DFT on slabs in VASP 6.6.1, with no zero-point terms. A learned potential proposed the structures, r²SCAN+rVV10 converged them, and any other method is a single point on those. Where 17 saddles from the same search were set against experiments, mostly for small molecules on silicon and metals, r²SCAN+rVV10's energy from the gas was off by 0.38 eV on average (70% of their mean size), and too low in 16. Against seven measured activation energies of eliminations from silanes, halodisilanes and germanes in the gas, r²SCAN+rVV10 with zero-point terms was off by 0.18 eV on average (8%), and missed our mark on the changes between like reactions (0.28 eV off, or about 100% of their mean size). On those molecules ωB97M-V (7%) and CCSD(T) (5%) met our marks. The highest step of one atom's removal didn't predict the measured activation energies of eight whole etches of Si and SiO₂, and missed our mark. Three of those, all by halogens or their atoms, had a stage for which no path to a stable product was found, and the other five were off by 0.8 eV on average (about 80%). These checks, and any counts of repeated searches, are from calculations in our DFT code, another code. The quickest 26 of 28 steps that were searched afresh in both codes had the same sort of outcome, though in one a search found only a part of the path. Their r²SCAN+rVV10 barriers and other energies differed by a mean 0.018 eV (under 2%), and by at most 0.05 eV but for two reaction energies (0.13 and 0.28 eV), whose searches probably found different products. The other 2 weren't compared. RPBE has no dispersion term, so can put a state that dispersion binds, as it does a large adsorbed molecule, far too high. The methods' agreement is therefore also counted without it. A value “on a cluster” is a hybrid's on the slab, corrected to the named method on a cluster that is cut from it, and so isn't independent of that hybrid's."], "members": [{"member": "0, (*O)₂SiF₂, bond to *O (a back bond)", "note": "Its own record lists a doubt.", "r²SCAN+rVV10": 3.55, "CCSD(T) on a cluster": 4.12, "HSE06-D3(BJ)": 4.07, "rev-vdW-DF2": 3.6, "RPBE": 4.63, "ωB97M-V on a cluster": 3.95}, {"member": "1, (*O)SiF₃, bond to *O (a back bond)", "note": "Its own record lists a doubt.", "r²SCAN+rVV10": 3.91, "HSE06-D3(BJ)": 4.53, "rev-vdW-DF2": 4.13, "RPBE": 5.54, "ωB97M-V on a cluster": 4.3}], "agreement": {"margin": 0.03, "all methods but CCSD(T) on a cluster and RPBE and ωB97M-V on a cluster": {"on_each_member's_sign": {"agree": 2, "disagree": 0}, "on_each_pair's_order": {"agree": 1, "disagree": 0}}, "all methods": {"on_each_member's_sign": {"agree": 2, "disagree": 0}, "on_each_pair's_order": {"agree": 1, "disagree": 0}}, "HSE06-D3(BJ) against r²SCAN+rVV10": {"on_each_member's_sign": {"agree": 2, "disagree": 0}, "on_each_pair's_order": {"agree": 1, "disagree": 0}, "mean_difference": 0.57, "mean_absolute_difference_as_percent_of_the_mean_size": 15.3, "mean_absolute_difference_in_changes_between_members_as_percent_of_their_mean_size": 27.8}, "rev-vdW-DF2 against r²SCAN+rVV10": {"on_each_member's_sign": {"agree": 2, "disagree": 0}, "on_each_pair's_order": {"agree": 1, "disagree": 0}, "mean_difference": 0.135, "mean_absolute_difference_as_percent_of_the_mean_size": 3.6, "mean_absolute_difference_in_changes_between_members_as_percent_of_their_mean_size": 47.2}, "RPBE against r²SCAN+rVV10": {"on_each_member's_sign": {"agree": 2, "disagree": 0}, "on_each_pair's_order": {"agree": 1, "disagree": 0}, "mean_difference": 1.35, "mean_absolute_difference_as_percent_of_the_mean_size": 36.3, "mean_absolute_difference_in_changes_between_members_as_percent_of_their_mean_size": 152.8}, "ωB97M-V on a cluster against r²SCAN+rVV10": {"on_each_member's_sign": {"agree": 2, "disagree": 0}, "on_each_pair's_order": {"agree": 1, "disagree": 0}, "mean_difference": 0.395, "mean_absolute_difference_as_percent_of_the_mean_size": 10.6, "mean_absolute_difference_in_changes_between_members_as_percent_of_their_mean_size": 2.8}}}, {"quantity": "the adsorption energy, in eV", "methods_and_checks": ["Plane-wave PAW DFT on slabs in VASP 6.6.1, with no zero-point terms. A learned potential proposed the structures, r²SCAN+rVV10 converged them, and any other method is a single point on those. Where 17 saddles from the same search were set against experiments, mostly for small molecules on silicon and metals, r²SCAN+rVV10's energy from the gas was off by 0.38 eV on average (70% of their mean size), and too low in 16. Against seven measured activation energies of eliminations from silanes, halodisilanes and germanes in the gas, r²SCAN+rVV10 with zero-point terms was off by 0.18 eV on average (8%), and missed our mark on the changes between like reactions (0.28 eV off, or about 100% of their mean size). On those molecules ωB97M-V (7%) and CCSD(T) (5%) met our marks. The highest step of one atom's removal didn't predict the measured activation energies of eight whole etches of Si and SiO₂, and missed our mark. Three of those, all by halogens or their atoms, had a stage for which no path to a stable product was found, and the other five were off by 0.8 eV on average (about 80%). These checks, and any counts of repeated searches, are from calculations in our DFT code, another code. The quickest 26 of 28 steps that were searched afresh in both codes had the same sort of outcome, though in one a search found only a part of the path. Their r²SCAN+rVV10 barriers and other energies differed by a mean 0.018 eV (under 2%), and by at most 0.05 eV but for two reaction energies (0.13 and 0.28 eV), whose searches probably found different products. The other 2 weren't compared. RPBE has no dispersion term, so can put a state that dispersion binds, as it does a large adsorbed molecule, far too high. The methods' agreement is therefore also counted without it. A value “on a cluster” is a hybrid's on the slab, corrected to the named method on a cluster that is cut from it, and so isn't independent of that hybrid's."], "members": [{"member": "0, (*O)₂SiF₂, bond to *O (a back bond)", "note": "Its own record lists a doubt.", "r²SCAN+rVV10": -0.22, "CCSD(T) on a cluster": -0.13, "HSE06-D3(BJ)": -0.12, "rev-vdW-DF2": -0.15, "RPBE": 0.14, "ωB97M-V on a cluster": -0.14}, {"member": "1, (*O)SiF₃, bond to *O (a back bond)", "note": "Its own record lists a doubt.", "r²SCAN+rVV10": -0.22, "HSE06-D3(BJ)": -0.13, "rev-vdW-DF2": -0.15, "RPBE": 0.11, "ωB97M-V on a cluster": -0.13}], "agreement": {"margin": 0.03, "all methods but CCSD(T) on a cluster and RPBE and ωB97M-V on a cluster": {"on_each_member's_sign": {"agree": 2, "disagree": 0}, "on_each_pair's_order": {"agree": 0, "disagree": 0, "too_close_to_tell": 1}}, "all methods": {"on_each_member's_sign": {"agree": 0, "disagree": 2}, "on_each_pair's_order": {"agree": 0, "disagree": 0, "too_close_to_tell": 1}}, "HSE06-D3(BJ) against r²SCAN+rVV10": {"on_each_member's_sign": {"agree": 2, "disagree": 0}, "on_each_pair's_order": {"agree": 0, "disagree": 0, "too_close_to_tell": 1}, "mean_difference": 0.095, "mean_absolute_difference_as_percent_of_the_mean_size": 43.2, "mean_absolute_difference_in_changes_between_members_as_percent_of_their_mean_size": null}, "rev-vdW-DF2 against r²SCAN+rVV10": {"on_each_member's_sign": {"agree": 2, "disagree": 0}, "on_each_pair's_order": {"agree": 0, "disagree": 0, "too_close_to_tell": 1}, "mean_difference": 0.07, "mean_absolute_difference_as_percent_of_the_mean_size": 31.8, "mean_absolute_difference_in_changes_between_members_as_percent_of_their_mean_size": null}, "RPBE against r²SCAN+rVV10": {"on_each_member's_sign": {"agree": 0, "disagree": 2}, "on_each_pair's_order": {"agree": 0, "disagree": 0, "too_close_to_tell": 1}, "mean_difference": 0.345, "mean_absolute_difference_as_percent_of_the_mean_size": 156.8, "mean_absolute_difference_in_changes_between_members_as_percent_of_their_mean_size": null}, "ωB97M-V on a cluster against r²SCAN+rVV10": {"on_each_member's_sign": {"agree": 2, "disagree": 0}, "on_each_pair's_order": {"agree": 0, "disagree": 0, "too_close_to_tell": 1}, "mean_difference": 0.085, "mean_absolute_difference_as_percent_of_the_mean_size": 38.6, "mean_absolute_difference_in_changes_between_members_as_percent_of_their_mean_size": null}}}, {"quantity": "the reaction energy, in eV", "methods_and_checks": ["Plane-wave PAW DFT on slabs in VASP 6.6.1, with no zero-point terms. A learned potential proposed the structures, r²SCAN+rVV10 converged them, and any other method is a single point on those. Where 17 saddles from the same search were set against experiments, mostly for small molecules on silicon and metals, r²SCAN+rVV10's energy from the gas was off by 0.38 eV on average (70% of their mean size), and too low in 16. Against seven measured activation energies of eliminations from silanes, halodisilanes and germanes in the gas, r²SCAN+rVV10 with zero-point terms was off by 0.18 eV on average (8%), and missed our mark on the changes between like reactions (0.28 eV off, or about 100% of their mean size). On those molecules ωB97M-V (7%) and CCSD(T) (5%) met our marks. The highest step of one atom's removal didn't predict the measured activation energies of eight whole etches of Si and SiO₂, and missed our mark. Three of those, all by halogens or their atoms, had a stage for which no path to a stable product was found, and the other five were off by 0.8 eV on average (about 80%). These checks, and any counts of repeated searches, are from calculations in our DFT code, another code. The quickest 26 of 28 steps that were searched afresh in both codes had the same sort of outcome, though in one a search found only a part of the path. Their r²SCAN+rVV10 barriers and other energies differed by a mean 0.018 eV (under 2%), and by at most 0.05 eV but for two reaction energies (0.13 and 0.28 eV), whose searches probably found different products. The other 2 weren't compared. RPBE has no dispersion term, so can put a state that dispersion binds, as it does a large adsorbed molecule, far too high. The methods' agreement is therefore also counted without it. A value “on a cluster” is a hybrid's on the slab, corrected to the named method on a cluster that is cut from it, and so isn't independent of that hybrid's."], "members": [{"member": "0, (*O)₂SiF₂, bond to *O (a back bond)", "note": "Its own record lists a doubt. It's to the lowest product found. The path's own is +1.34 eV in r²SCAN+rVV10.", "r²SCAN+rVV10": 0.92, "HSE06-D3(BJ)": 1.35, "rev-vdW-DF2": 1.21, "RPBE": 2.34}, {"member": "1, (*O)SiF₃, bond to *O (a back bond)", "note": "Its own record lists a doubt.", "r²SCAN+rVV10": 0.11, "HSE06-D3(BJ)": 0.23, "rev-vdW-DF2": 0.05, "RPBE": -0.03, "ωB97M-V on a cluster": 0.2}], "agreement": {"margin": 0.03, "all methods but RPBE and ωB97M-V on a cluster": {"on_each_member's_sign": {"agree": 2, "disagree": 0}, "on_each_pair's_order": {"agree": 1, "disagree": 0}}, "all methods": {"on_each_member's_sign": {"agree": 1, "disagree": 0, "too_close_to_tell": 1}, "on_each_pair's_order": {"agree": 1, "disagree": 0}}, "HSE06-D3(BJ) against r²SCAN+rVV10": {"on_each_member's_sign": {"agree": 2, "disagree": 0}, "on_each_pair's_order": {"agree": 1, "disagree": 0}, "mean_difference": 0.275, "mean_absolute_difference_as_percent_of_the_mean_size": 53.4, "mean_absolute_difference_in_changes_between_members_as_percent_of_their_mean_size": 38.3}, "rev-vdW-DF2 against r²SCAN+rVV10": {"on_each_member's_sign": {"agree": 2, "disagree": 0}, "on_each_pair's_order": {"agree": 1, "disagree": 0}, "mean_difference": 0.115, "mean_absolute_difference_as_percent_of_the_mean_size": 34.0, "mean_absolute_difference_in_changes_between_members_as_percent_of_their_mean_size": 43.2}, "RPBE against r²SCAN+rVV10": {"on_each_member's_sign": {"agree": 1, "disagree": 0, "too_close_to_tell": 1}, "on_each_pair's_order": {"agree": 1, "disagree": 0}, "mean_difference": 0.64, "mean_absolute_difference_as_percent_of_the_mean_size": 151.5, "mean_absolute_difference_in_changes_between_members_as_percent_of_their_mean_size": 192.6}}}]}